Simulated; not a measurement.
{"formula": "Cu2InSn", "space_group": "Pmm2", "property": "plasma frequency and Fermi velocity", "method": {"name": "r²SCAN", "program": "The DFT code and BoltzTraP2 26.3.1", "known_error": "In our tests on 28 metals, its plasma frequencies missed the measured ones by 13% in the median and were mostly too high, most of all in the magnets Fe and FeSn, at 1.7 and 2.6 times the measured."}, "notes": ["BoltzTraP2 interpolated the bands from 2820 irreducible k-points. The sums over the Fermi surface are at 300 K, without spin–orbit coupling. The plasma frequency is Drude's, unscreened. All electrons are taken to have one mean free path λ, which isn't calculated. Correlations that make electrons heavier are left out.", "The remaining notes are on the crystal's structure and ground state.", "r²SCAN puts grey tin, the reference for Sn, about 0.1 eV per atom too far below white tin, the metal (against the real difference in Mehl et al., arXiv:2010.07168). So a metal's formation energy can be about 0.1 eV too high for each Sn atom, as our fit to measured intermetallics also finds, with a wide scatter. That changes its energy above the hull only where elemental Sn is a competing phase."], "structure": {"cell": {"a": 4.52, "b": 5.333, "c": 9.28}, "sites": [["Cu", "1a", 0, 0, 0], ["Cu", "1b", 0, 0.5, 0.4972], ["Cu", "2g", 0, 0.2479, 0.7495], ["Cu", "2g", 0, 0.2498, 0.2492], ["In", "1c", 0.5, 0, 0.1667], ["In", "1c", 0.5, 0, 0.8354], ["In", "1d", 0.5, 0.5, 0.3307], ["Sn", "1a", 0, 0, 0.4973], ["Sn", "1b", 0, 0.5, 0.0007], ["Sn", "1d", 0.5, 0.5, 0.6646]], "relaxed_in": "r²SCAN", "starting_structure": "a calculated one, made by putting other elements into a structure from the Materials Project or the Crystallography Open Database and relaxing it with the learned potential PET-OMat"}, "values": {"plasma_frequency_eV": 6.04, "rms_fermi_velocity_1e5_m_per_s": 8.5, "resistivity_times_mean_free_path_1e-16_ohm_m2": 12.5, "lowest_plasma_frequency_eV": 5.64, "highest_plasma_frequency_eV": 6.26, "resistivity_times_mean_free_path_along_best_axis_1e-16_ohm_m2": 12.0, "resistivity_times_mean_free_path_along_worst_axis_1e-16_ohm_m2": 13.2}, "ground_state": {"method": "r²SCAN", "program": "dft", "energy_above_hull_meV_per_atom": 64, "magnetic_order": "none"}, "notes_on_the_results": {"notes": ["The plasma frequency is 6.26 eV along a, 6.20 along c and 5.64 along b, with a root mean square of 6.04. On their own k-mesh, these sums have 0.36 states per eV and atom at the Fermi level.", "The resistivity times λ is 12.0 × 10⁻¹⁶ Ω m² along c, 12.4 along a and 13.2 along b, with a harmonic mean of 12.5.", "The remaining notes are on the crystal's structure and ground state.", "Another structure of this formula, one from Alexandria in space group Pmmn, lies 36 meV per atom below the crystal."]}, "run_times": {"this_property": ["r²SCAN single point with band energies, 12 runs (12 atoms, 180 k-points): from 33 s (bands at 522 k-points) to 1.7 min (bands at 320 k-points) on 16 vCPUs, summing to 13 min.", "BoltzTraP2, band interpolation and Boltzmann transport, 5 runs (12 atoms, 9 bands): from 7 s (72 irreducible k-points) to 52 s (2,820 irreducible k-points) on 4 vCPUs (AMD EPYC), summing to 98 s.", "Together these used 3.6 vCPU-hours."]}}